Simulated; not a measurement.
{"formula": "Cd4ZnS5", "space_group": "R3m", "property": "pair of antisites", "of": {"defect": "Cd and Zn on each other's sites", "charge": 0}, "method": {"name": "r²SCAN supercell, relaxed in a fixed cell", "program": "dft", "known_error": "It wasn't checked against measurement; in our tests larger cells changed it by up to 0.52 eV, and may change it by more where the two atoms aren't neighbours or leave their sites."}, "notes": ["Two nearby atoms of unlike elements, from among Cd and Zn, were exchanged in a supercell of 70 atoms that repeats every 10.8 Å, and all atoms were relaxed in the fixed cell.", "Only the neutral defect was calculated, though in a crystal with a gap a charged one may cost less.", "An element's sites are numbered in the order in which the structure lists them.", "The remaining notes are on the crystal's structure and ground state.", "The gap in r²SCAN is typically 20 to 30% too narrow, by our tests."], "values": {"energy_to_exchange_two_nearby_atoms_eV": -0.32}, "structure": {"cell": {"a": 4.078, "c": 50.371}, "sites": [["Cd", "3a", 0, 0, 0], ["Cd", "3a", 0, 0, 0.1963], ["Cd", "3a", 0, 0, 0.4019], ["Cd", "3a", 0, 0, 0.5981], ["Zn", "3a", 0, 0, 0.7988], ["S", "3a", 0, 0, 0.0503], ["S", "3a", 0, 0, 0.2465], ["S", "3a", 0, 0, 0.4524], ["S", "3a", 0, 0, 0.6484], ["S", "3a", 0, 0, 0.8449]], "relaxed_in": "r²SCAN", "starting_structure": "a calculated one from the Alexandria database"}, "ground_state": {"method": "r²SCAN", "program": "dft", "energy_above_hull_meV_per_atom": 24, "magnetic_order": "none"}, "notes_on_the_results": {"notes": ["The cheapest pair is Cd2–Zn (4.00 Å), whose exchange takes −0.32 eV. Since that is below zero, the crystal is lower with some atoms exchanged than in this order.", "The mean distance to the atoms that were nearest to each site goes from 2.53 to 2.35 Å with Zn on Cd2's site (4 S) and from 2.41 to 2.59 Å with Cd on Zn's site (4 S).", "The crystal's gap in r²SCAN is 1.62 eV, and the swap leaves no level deep in it, and no free electrons or holes.", "A learned potential (PET-OMat) gave DFT its first guesses, and found no other low minimum by pushing the atoms around this pair, leaving aside any in which it goes back. Also relaxed: Cd3–Zn (3.97 Å), at the same energy; Cd4–Zn (7.09 Å), 0.02 eV higher; Cd1–Zn (7.06 Å), 0.02 eV higher."]}, "run_times": {"this_property": ["The learned potential PET-OMat, relaxations of a supercell with an antisite pair (70 atoms, 4 defect positions): 30 s on 16 vCPUs (AMD EPYC).", "r²SCAN relaxation in a fixed cell, 5 runs (70 atoms, 4 k-points, 4 steps): 18 to 30 s each on 16 vCPUs (AMD EPYC), summing to 2.2 min.", "r²SCAN single point, 12 runs (70 atoms): from 30 s (4 k-points, spin-polarised) to 54 s (12 k-points) on 16 vCPUs (AMD EPYC), summing to 8.0 min.", "r²SCAN single point, 2 runs (10 atoms): 13 s (28 k-points) and 28 s (84 k-points) on 4 vCPUs (AMD EPYC).", "Together these used 2.9 vCPU-hours.", "Its runs, timed or not, include those on the perfect crystal."]}}